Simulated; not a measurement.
{"material": "Pnma PtSi(011) on P6/mmm ScB₂(11-20)", "family": "joints between two conductors", "design": {"substrate": "ScB2", "film": "PtSi", "fit": 1}, "method": "One abrupt interface between two stoichiometric slabs in vacuum, at 0 K, with the film strained to the substrate. Each crystal was relaxed beforehand in r²SCAN+rVV10 in VASP. The learned potential PET-MAD ranked its faces and endings, and with D3 chose the arrangement, and but for a ferromagnet set the film's thinning and inner displacements and each slab's far face, which DFT holds as they are. r²SCAN+rVV10 in our DFT code (PAW, 480 eV, dipole correction) relaxed up to 6 Å on each side of the interface, and the same atoms of each slab alone, for up to three pairs of endings. The values are those of the pair with the highest work of separation less what its two cuts cost in the potential.", "check_against_measurements": {"summary": "The works were compared with published values for 30 pairs. The 6 pairs of solid elements, whose values rest on estimated surface energies, were 0.27 J/m² off (root mean square), but the 24 of a metal on a carbide, nitride or boride, mostly measured as liquid drops and then raised by 28% (the median by which the solid metals' calculated surface energies exceed their liquids' measured surface tensions), were 1.3 J/m² too high on average, and their differences hardly beat predicting none (1.15 against 1.26 J/m²). The work functions of 41 faces, nearly all of elements, were 0.31 eV off, and 0.11 eV too low on average. Works between other compounds, and the distance, are unchecked. About a fifth of the library was added after this comparison: most of its magnets, ordered alloys and semimetals, every crystal of over 24 atoms, and those with Pr, Nd or a noble gas.", "properties": {"work of separation": {"bar": "missed, with an error in a change of 1.18 J/m², against a bar of 0.45 and 1.44 for predicting no change", "least_change_taken_as_resolved": "1.45 J/m²"}, "contact potential": {"bar": "missed, with an error in a change of 0.41 eV, against a bar of 0.30 and 0.82 for predicting no change", "least_change_taken_as_resolved": "0.45 eV"}}}, "warnings": ["Nothing tests whether the two crystals would react, or whether this interface could be grown. Other faces, endings or oxygen contents can give very different values."], "substrate": {"formula": "ScB2", "space_group": "P6/mmm", "lattice_lengths_A": [3.143, 3.143, 3.53], "face": "(11-20)", "cells_in_the_ending": 1, "outer_planes_before_relaxing": "ScB₂, ScB₂ at 1.6 Å", "bare_work_function_eV": 3.81}, "film": {"formula": "PtSi", "space_group": "Pnma", "lattice_lengths_A": [5.611, 3.606, 5.932], "face": "(011)", "cells_in_the_ending": 1, "outer_planes_before_relaxing": "Si₂, Pt₂ at 0.9 Å, Pt₂ at 1.2 Å, Si₂ at 2.1 Å", "bare_work_function_eV": 5.05}, "fit": "1 cell of PtSi(011) on 2 of ScB₂(11-20), with [100] along [1-100], in 38.4 Å² and 80 atoms; the film is strained by +1.7% and −3.0% in the plane and +0.9% along its normal", "values": {"work_of_separation_J_per_m2": 3.99, "shortest_distance_across_A": 2.21, "contact_potential_eV": 1.24}, "standard_errors": {}, "definitions": {"work_of_separation_J_per_m2": "The energy to part the interface into two relaxed slabs, with the film still strained.", "shortest_distance_across_A": "The shortest distance between an atom of the substrate and one of the film.", "contact_potential_eV": "The film's work function less the substrate's, on the bare faces that join."}, "search": ["the learned potential PET-MAD, with D3's dispersion, relaxed 32 placings, and has a work of separation of 4.20 J/m² for this one", "ScB₂ ends, before relaxing and in one cell of its face, in ScB₂, ScB₂ at 1.6 Å", "PtSi ends, before relaxing and in one cell of its face, in Si₂, Pt₂ at 0.9 Å, Pt₂ at 1.2 Å, Si₂ at 2.1 Å"], "other_endings": [], "bonding": "shortest distance across 2.21 Å (Si–B, the film's atom first); contacts within 1.17 times their covalent radii and 0.7 Å of both atoms' shortest: Si–B 10.4 per nm² at 2.21–2.28 Å, Pt–B 10.4 per nm² at 2.31–2.53 Å, Si–Sc 15.6 per nm² at 2.64–3.17 Å, Pt–Sc 10.4 per nm² at 2.92–2.99 Å", "structure": {"cell_A": [[0.0, 5.444, 0.0], [-7.059, 0.0, 0.0], [0.0, 0.0, 38.4]], "symbols": "Sc B B Sc B B Sc B B Sc B B Sc B B Sc B B Sc B B Sc B B Sc B B Sc B B Sc B B Sc B B Sc B B Sc B B Sc B B Sc B B Si Si Pt Pt Pt Pt Si Si Si Si Pt Pt Pt Pt Si Si Si Si Pt Pt Pt Pt Si Si Si Si Pt Pt Pt Pt Si Si", "substrate_atoms": 48, "positions_from_the_learned_potential_A": [[-3.53, 2.72, 7.49], [-1.76, 0.81, 7.72], [-1.76, 4.63, 7.73], [-3.53, 0.0, 9.17], [-1.76, 3.6, 9.1], [-1.77, 1.84, 9.1], [-3.53, 2.72, 10.67], [-1.76, 0.91, 10.69], [-1.76, 4.53, 10.69], [-3.53, 0.0, 12.24], [-1.76, 3.63, 12.24], [-1.76, 1.81, 12.24], [-3.53, 2.72, 13.8], [-1.77, 0.9, 13.8], [-1.77, 4.54, 13.8], [-3.53, 0.0, 15.37], [-1.77, 3.63, 15.35], [-1.76, 1.81, 15.35], [-3.53, 2.73, 16.87], [-1.77, 0.89, 16.93], [-1.76, 4.56, 16.95], [-3.53, 0.01, 18.59], [-1.76, 3.6, 18.39], [-1.77, 1.83, 18.37], [-7.06, 2.72, 7.49], [-5.29, 0.81, 7.72], [-5.29, 4.63, 7.73], [-7.06, 0.0, 9.17], [-5.29, 3.6, 9.1], [-5.3, 1.84, 9.1], [-7.06, 2.72, 10.67], [-5.29, 0.91, 10.69], [-5.29, 4.53, 10.69], [0.0, 0.0, 12.24], [-5.29, 3.63, 12.24], [-5.29, 1.81, 12.24], [-0.0, 2.72, 13.8], [-5.3, 0.9, 13.8], [-5.29, 4.54, 13.8], [-0.0, 0.0, 15.37], [-5.3, 3.63, 15.35], [-5.3, 1.82, 15.35], [-0.0, 2.72, 16.87], [-5.29, 0.88, 16.95], [-5.3, 4.56, 16.94], [-7.06, 5.44, 18.59], [-5.3, 3.62, 18.38], [-5.29, 1.84, 18.4], [-5.42, 0.43, 30.9], [-1.89, 5.02, 30.91], [-6.87, 4.08, 30.06], [-3.33, 1.37, 30.05], [-3.91, 4.12, 29.86], [-0.39, 1.33, 29.86], [-5.38, 2.36, 29.07], [-1.85, 3.09, 29.08], [-3.64, 0.34, 27.93], [-0.11, 5.1, 27.93], [-5.11, 4.07, 27.04], [-1.57, 1.37, 27.03], [-2.14, 4.08, 26.79], [-5.66, 1.36, 26.78], [-3.58, 2.33, 25.89], [-0.06, 3.1, 25.9], [-1.82, 0.39, 24.82], [-5.35, 5.06, 24.82], [-3.26, 4.08, 24.01], [-6.78, 1.37, 23.98], [-0.33, 4.09, 23.68], [-3.84, 1.36, 23.65], [-1.74, 2.35, 22.79], [-5.27, 3.1, 22.81], [-6.99, 0.35, 21.75], [-3.46, 5.09, 21.76], [-1.43, 4.07, 20.87], [-4.96, 1.36, 20.82], [-5.41, 4.12, 20.64], [-1.88, 1.32, 20.62], [-7.03, 2.64, 19.5], [-3.49, 2.82, 19.5]], "relaxed_positions_A": [[-3.53, 2.72, 7.49], [-1.76, 0.81, 7.72], [-1.76, 4.63, 7.73], [-3.53, 0.0, 9.17], [-1.76, 3.6, 9.1], [-1.77, 1.84, 9.1], [-3.53, 2.72, 10.67], [-1.76, 0.91, 10.69], [-1.76, 4.53, 10.69], [-3.53, 0.0, 12.24], [-1.76, 3.63, 12.24], [-1.76, 1.81, 12.24], [-3.53, 2.72, 13.82], [-1.77, 0.91, 13.81], [-1.76, 4.54, 13.81], [-3.53, 0.0, 15.37], [-1.77, 3.64, 15.37], [-1.76, 1.81, 15.37], [-3.53, 2.73, 16.9], [-1.76, 0.88, 16.95], [-1.77, 4.57, 16.96], [-3.52, -0.0, 18.63], [-1.76, 3.6, 18.42], [-1.77, 1.82, 18.4], [-7.06, 2.72, 7.49], [-5.29, 0.81, 7.72], [-5.29, 4.63, 7.73], [-7.06, 0.0, 9.17], [-5.29, 3.6, 9.1], [-5.3, 1.84, 9.1], [-7.06, 2.72, 10.67], [-5.29, 0.91, 10.69], [-5.29, 4.53, 10.69], [0.0, 0.0, 12.24], [-5.29, 3.63, 12.24], [-5.29, 1.81, 12.24], [-0.0, 2.72, 13.82], [-5.29, 0.9, 13.81], [-5.3, 4.54, 13.81], [0.0, -0.0, 15.37], [-5.29, 3.64, 15.37], [-5.29, 1.81, 15.38], [-0.0, 2.71, 16.9], [-5.3, 0.88, 16.96], [-5.29, 4.56, 16.95], [-7.04, 5.45, 18.63], [-5.3, 3.63, 18.4], [-5.29, 1.84, 18.42], [-5.48, 0.43, 30.94], [-1.95, 5.03, 30.95], [-6.93, 4.09, 30.1], [-3.39, 1.37, 30.1], [-3.98, 4.13, 29.91], [-0.45, 1.33, 29.9], [-5.44, 2.36, 29.12], [-1.91, 3.09, 29.12], [-3.7, 0.34, 27.97], [-0.17, 5.11, 27.97], [-5.17, 4.07, 27.08], [-1.63, 1.37, 27.08], [-2.2, 4.08, 26.83], [-5.72, 1.37, 26.82], [-3.64, 2.33, 25.93], [-0.13, 3.11, 25.94], [-1.83, 0.4, 24.86], [-5.36, 5.04, 24.86], [-3.26, 4.1, 24.06], [-6.78, 1.35, 24.05], [-0.35, 4.07, 23.71], [-3.88, 1.38, 23.7], [-1.76, 2.33, 22.83], [-5.3, 3.11, 22.83], [-7.0, 0.37, 21.77], [-3.47, 5.07, 21.77], [-1.42, 4.1, 20.87], [-4.96, 1.34, 20.86], [-5.42, 4.1, 20.66], [-1.9, 1.35, 20.66], [-7.03, 2.62, 19.54], [-3.5, 2.82, 19.54]], "largest_force_eV_per_A": 0.047}, "run_times": ["structure search with the learned potential PET-MAD and D3 (80 atoms): 138 s on 16 vCPUs (Intel Xeon).", "r²SCAN+rVV10 relaxation of a slab in our DFT code, 3 runs (32 to 80 atoms): 41 to 136 s each on 16 vCPUs (AMD EPYC, Intel Xeon).", "r²SCAN+rVV10 single point of a slab in our DFT code, 3 runs (32 to 80 atoms): 29 to 172 s each on 16 vCPUs (AMD EPYC)."]}